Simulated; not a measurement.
{"formula": "HfZr3Fe4", "space_group": "P4/mmm", "property": "Bader charges", "method": {"name": "r²SCAN, with Bader's analysis of the density", "program": "our DFT code", "known_error": "In our tests on over 100 crystals, our DFT code's and VASP's mean charges of an element differed by 0.01 e in the median, and by about 0.3 e at most, in perchlorates, where our DFT code's match a calculation with all the electrons."}, "notes": ["A Bader charge is not an oxidation state: in a salt it's usually smaller, and in an alloy it also counts how the atoms share the space.", "Our own script averages the atoms' charges, and gives any maximum of the density on a bond between two like atoms of a non-metal or metalloid to those atoms.", "Electrons between the atoms, as in an electride, count as an atom's unless the density has a maximum there.", "The values leave out spin–orbit coupling.", "The remaining notes are on the crystal's structure and ground state.", "r²SCAN puts the magnetic metals Cr, Fe and Co too low in energy beside many of their compounds, so one that has been made can seem unstable, most of all where that element is among its competing phases.", "r²SCAN can give a metal moments that are too large, or that the real one lacks, and can choose the wrong order."], "structure": {"cell": {"a": 3.187, "c": 12.565}, "sites": [["Hf", "1a", 0, 0, 0], ["Zr", "1b", 0, 0, 0.5], ["Zr", "2g", 0, 0, 0.2487], ["Fe", "2h", 0.5, 0.5, 0.1232], ["Fe", "2h", 0.5, 0.5, 0.3744]], "relaxed_in": "r²SCAN", "starting_structure": "a calculated one from the Alexandria database"}, "values": {"mean_charges_e": {"Hf": 1.24, "Zr": 1.24, "Fe": -1.24}, "mean_basin_volumes_Å3": {"Hf": 14.3, "Zr": 14.3, "Fe": 17.6}}, "ground_state": {"method": "r²SCAN", "program": "our DFT code", "energy_above_hull_meV_per_atom": 118, "magnetic_order": "antiferromagnetic"}, "run_times": {"this_property": ["Our DFT code, r²SCAN single point with Bader charges (8 atoms, 768 k-points, spin-polarised): 3.3 min on 4 vCPUs (AMD EPYC)."]}}